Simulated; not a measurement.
{"series": "Binding of C₂H₇NO, to give Pt(II) with n × ethanolamine, at a net charge of +2", "what_changes": "the number of ligands, n", "about": "These values are gathered from the members' own records, and the series may have further members that aren't given here. A pair of members is compared in the methods that have both. The methods disagree on it if two put it in opposite orders, each by more than any stated margin, and it's otherwise too close to tell if one is within that margin. Signs are counted likewise. A percentage is null where the mean size is within the margin. Agreement between methods doesn't show that they're right.", "quantities": [{"quantity": "log₁₀ K of binding, with 12 outer waters", "methods_and_checks": ["Single points in def2-TZVPD and SMD water, with any CCSD(T) in a local approximation (DLPNO) and near its basis limit, on B3LYP-D4's structures and vibrations of the lowest forms that a learned potential proposed, at 25 °C. Any CCSD(T) has ωB97M-V's outer waters. All methods share their arrangements, which scatter by about 6 kJ/mol a solute, so small differences between members may be chance. Against 553 binding constants that were measured, or follow from measured constants, ωB97M-V's values with 12 outer waters were 2.5 powers of ten off on average (50% of their mean size), with a mean error of +1.8. The other methods' average misses were: PBE0-D3(BJ) 3.3, r²SCAN-D4 2.9, CCSD(T) 2.5 (on 131). Between like-charged cases that differ only in the ion or the ligand, the 2741 changes were off by 67% of their measured mean size, and 92% of the 1754 of a power of ten or more had the right sign. Within one oxidation state, the 2708 changes were off by 67% of their measured mean size, and 92% of the 1736 of a power of ten or more had the right sign. The check of ωB97M-V, whose marks were 2 powers of ten, 50% and 85%, was missed."], "members": [{"member": "n = 1", "note": "[Pt(H₂O)₄]²⁺ + C₂H₇NO ⇌ [Pt(C₂H₇NO)(H₂O)₂]²⁺ + 2 H₂O.", "ωB97M-V": 13.5, "PBE0-D3(BJ)": 14.8, "r²SCAN-D4": 14.3, "CCSD(T)": 15.8}, {"member": "n = 2", "note": "[Pt(C₂H₇NO)(H₂O)₂]²⁺ + C₂H₇NO ⇌ [Pt(C₂H₇NO)₂]²⁺ + 2 H₂O.", "ωB97M-V": 11.9, "PBE0-D3(BJ)": 12.0, "r²SCAN-D4": 10.4, "CCSD(T)": 14.1}], "agreement": {"margin": 0.5, "all methods": {"on_each_member's_sign": {"agree": 2, "disagree": 0}, "on_each_pair's_order": {"agree": 1, "disagree": 0}}, "PBE0-D3(BJ) against ωB97M-V": {"on_each_member's_sign": {"agree": 2, "disagree": 0}, "on_each_pair's_order": {"agree": 1, "disagree": 0}, "mean_difference": 0.7, "mean_absolute_difference_as_percent_of_the_mean_size": 5.5, "mean_absolute_difference_in_changes_between_members_as_percent_of_their_mean_size": 75.0}, "r²SCAN-D4 against ωB97M-V": {"on_each_member's_sign": {"agree": 2, "disagree": 0}, "on_each_pair's_order": {"agree": 1, "disagree": 0}, "mean_difference": -0.35, "mean_absolute_difference_as_percent_of_the_mean_size": 9.1, "mean_absolute_difference_in_changes_between_members_as_percent_of_their_mean_size": 143.8}, "CCSD(T) against ωB97M-V": {"on_each_member's_sign": {"agree": 2, "disagree": 0}, "on_each_pair's_order": {"agree": 1, "disagree": 0}, "mean_difference": 2.25, "mean_absolute_difference_as_percent_of_the_mean_size": 17.7, "mean_absolute_difference_in_changes_between_members_as_percent_of_their_mean_size": 6.3}}}, {"quantity": "log₁₀ K of binding, with no outer waters", "methods_and_checks": ["Single points in def2-TZVPD and SMD water, with any CCSD(T) in a local approximation (DLPNO) and near its basis limit, on B3LYP-D4's structures and vibrations of the lowest forms that a learned potential proposed, at 25 °C. Each species' form was chosen by ωB97M-V, allowing for outer waters, and so needn't be its lowest without them, or in another method. Against 553 binding constants that were measured, or follow from measured constants, ωB97M-V's values with no outer waters were 9.3 powers of ten off on average (185% of their mean size), with a mean error of +9.3. The other methods' average misses were: PBE0-D3(BJ) 10.0, r²SCAN-D4 10.1, LC-ωPBE-D3(BJ) 10.4, CCSD(T) 9.1 (on 188). Between like-charged cases that differ only in the ion or the ligand, the 2741 changes were off by 121% of their measured mean size, and 93% of the 1754 of a power of ten or more had the right sign. Within one oxidation state, the 2708 changes were off by 120% of their measured mean size, and 93% of the 1736 of a power of ten or more had the right sign. The check of ωB97M-V, whose marks were 2 powers of ten, 50% and 85%, was missed."], "members": [{"member": "n = 1", "note": "[Pt(H₂O)₄]²⁺ + C₂H₇NO ⇌ [Pt(C₂H₇NO)(H₂O)₂]²⁺ + 2 H₂O.", "ωB97M-V": 18.5, "PBE0-D3(BJ)": 19.7, "r²SCAN-D4": 19.3, "LC-ωPBE-D3(BJ)": 19.9, "CCSD(T)": 20.7}, {"member": "n = 2", "note": "[Pt(C₂H₇NO)(H₂O)₂]²⁺ + C₂H₇NO ⇌ [Pt(C₂H₇NO)₂]²⁺ + 2 H₂O.", "ωB97M-V": 16.9, "PBE0-D3(BJ)": 18.1, "r²SCAN-D4": 17.7, "LC-ωPBE-D3(BJ)": 18.4, "CCSD(T)": 19.0}], "agreement": {"margin": 0.5, "all methods": {"on_each_member's_sign": {"agree": 2, "disagree": 0}, "on_each_pair's_order": {"agree": 1, "disagree": 0}}, "PBE0-D3(BJ) against ωB97M-V": {"on_each_member's_sign": {"agree": 2, "disagree": 0}, "on_each_pair's_order": {"agree": 1, "disagree": 0}, "mean_difference": 1.2, "mean_absolute_difference_as_percent_of_the_mean_size": 6.8, "mean_absolute_difference_in_changes_between_members_as_percent_of_their_mean_size": 0.0}, "r²SCAN-D4 against ωB97M-V": {"on_each_member's_sign": {"agree": 2, "disagree": 0}, "on_each_pair's_order": {"agree": 1, "disagree": 0}, "mean_difference": 0.8, "mean_absolute_difference_as_percent_of_the_mean_size": 4.5, "mean_absolute_difference_in_changes_between_members_as_percent_of_their_mean_size": 0.0}, "LC-ωPBE-D3(BJ) against ωB97M-V": {"on_each_member's_sign": {"agree": 2, "disagree": 0}, "on_each_pair's_order": {"agree": 1, "disagree": 0}, "mean_difference": 1.45, "mean_absolute_difference_as_percent_of_the_mean_size": 8.2, "mean_absolute_difference_in_changes_between_members_as_percent_of_their_mean_size": 6.3}, "CCSD(T) against ωB97M-V": {"on_each_member's_sign": {"agree": 2, "disagree": 0}, "on_each_pair's_order": {"agree": 1, "disagree": 0}, "mean_difference": 2.15, "mean_absolute_difference_as_percent_of_the_mean_size": 12.1, "mean_absolute_difference_in_changes_between_members_as_percent_of_their_mean_size": 6.2}}}, {"quantity": "the product's shortest bond from the centre to that ligand, in Å", "methods_and_checks": ["B3LYP-D4 in C-PCM water, with no outer waters. Each species' form was chosen by ωB97M-V, allowing for outer waters, and so needn't be its lowest without them, or in another method."], "members": [{"member": "n = 1", "note": "In [Pt(C₂H₇NO)(H₂O)₂]²⁺.", "B3LYP-D4": 2.025}, {"member": "n = 2", "note": "In [Pt(C₂H₇NO)₂]²⁺.", "B3LYP-D4": 2.031}]}]}